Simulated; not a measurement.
{"formula": "Hf2ON2", "space_group": "P1", "property": "elastic stiffness", "method": {"name": "r²SCAN, from the stresses under strains of about 1% with the atoms relaxed, at 0 K", "program": "dft", "known_error": "In our tests of r²SCAN on semiconductors and insulators without moments, the bulk modulus was typically 6% from the measured one (167 crystals), and the shear modulus 4%, mostly too high (57)."}, "notes": ["The constants are the independent ones, in Voigt's notation, with x along a and y in the plane of a and b.", "The first three moduli are a polycrystal's, as Hill's means of Reuss's and Voigt's bounds, and they give the sound speeds and the Debye temperature. The hydrostatic bulk modulus is a single crystal's, in the limit of zero pressure. The minimum conductivity is Cahill's estimate of what vibrations alone would carry in the same solid fully disordered, at high temperature, and isn't the crystal's.", "An elastically stable crystal can still have unstable vibrations.", "The values leave out spin–orbit coupling.", "The remaining notes are on the crystal's structure and ground state.", "The gap in r²SCAN is typically 20 to 30% too narrow, by our tests."], "structure": {"cell": {"a": 8.693, "b": 8.703, "c": 8.711, "alpha": 109.41, "beta": 109.48, "gamma": 109.4}, "sites": [["Hf", "1a", 0, 0, 0], ["Hf", "1a", 0.0041, 0.4779, 0.4836], ["Hf", "1a", 0.0356, 0.2459, 0.776], ["Hf", "1a", 0.2165, 0.453, 0.2399], ["Hf", "1a", 0.2462, 0.6942, 0.9542], ["Hf", "1a", 0.2524, 0.2067, 0.4536], ["Hf", "1a", 0.2951, 0.0305, 0.7478], ["Hf", "1a", 0.4741, 0.7377, 0.6999], ["Hf", "1a", 0.4897, 0.4702, 0.9807], ["Hf", "1a", 0.5128, 0.9926, 0.5034], ["Hf", "1a", 0.534, 0.238, 0.2771], ["Hf", "1a", 0.7265, 0.9631, 0.2468], ["Hf", "1a", 0.7457, 0.7738, 0.5276], ["Hf", "1a", 0.7542, 0.2757, 0.0286], ["Hf", "1a", 0.7777, 0.5151, 0.7393], ["Hf", "1a", 0.9594, 0.7292, 0.2002], ["O", "1a", 0.0379, 0.9679, 0.7528], ["O", "1a", 0.059, 0.7664, 0.0136], ["O", "1a", 0.2295, 0.7636, 0.7345], ["O", "1a", 0.2308, 0.9407, 0.4548], ["O", "1a", 0.4503, 0.9522, 0.2138], ["O", "1a", 0.5137, 0.7352, 0.9625], ["O", "1a", 0.739, 0.7102, 0.2642], ["O", "1a", 0.7595, 0.5234, 0.4709], ["N", "1a", 0.0152, 0.5399, 0.2708], ["N", "1a", 0.2422, 0.4559, 0.5083], ["N", "1a", 0.2614, 0.2543, 0.7178], ["N", "1a", 0.2722, 0.2238, 0.2147], ["N", "1a", 0.2792, 0.5072, 0.0386], ["N", "1a", 0.4709, 0.7168, 0.4452], ["N", "1a", 0.4878, 0.2491, 0.0245], ["N", "1a", 0.5374, 0.2593, 0.5338], ["N", "1a", 0.5427, 0.0201, 0.7604], ["N", "1a", 0.7314, 0.4842, 0.9493], ["N", "1a", 0.7317, 0.7476, 0.7637], ["N", "1a", 0.7742, 0.2159, 0.2572], ["N", "1a", 0.7764, 0.0304, 0.5217], ["N", "1a", 0.954, 0.2124, 0.9752], ["N", "1a", 0.9657, 0.9928, 0.2287], ["N", "1a", 0.9894, 0.4497, 0.721]], "relaxed_in": "r²SCAN", "starting_structure": "a calculated one from the Materials Project"}, "values": {"bulk_modulus_GPa": 225, "shear_modulus_GPa": 108, "young_modulus_GPa": 279, "poisson_ratio": 0.29, "elastically_stable": true, "elastic_constants_GPa": {"C11": 384, "C12": 152, "C13": 150, "C22": 373, "C23": 151, "C33": 362, "C44": 109, "C55": 104, "C66": 104, "C14": -1.3, "C15": 0.3, "C16": -1.3, "C24": -0.6, "C25": 1.5, "C26": -7.3, "C34": -1.0, "C35": -0.4, "C36": 4.5, "C45": 8.8, "C46": 0.7, "C56": -0.5}, "density_g_per_cm3": 10.5, "hydrostatic_bulk_modulus_GPa": 225, "bulk_modulus_bounds_GPa": [225, 225], "shear_modulus_bounds_GPa": [107, 108], "universal_anisotropy_index": 0.02, "bulk_over_shear_modulus": 2.09, "young_moduli_along_x_y_z_GPa": [296, 284, 276], "linear_compressibilities_along_x_y_z_per_TPa": [1.41, 1.48, 1.57], "longitudinal_sound_speed_km_per_s": 5.93, "transverse_sound_speed_km_per_s": 3.21, "mean_sound_speed_km_per_s": 3.58, "debye_temperature_K": 456, "minimum_lattice_thermal_conductivity_W_per_m_K": 1.3}, "ground_state": {"method": "r²SCAN", "program": "dft", "energy_above_hull_meV_per_atom": 2, "magnetic_order": "none"}, "run_times": {"this_property": ["r²SCAN relaxation in a fixed cell for the elastic constants, 13 runs (40 atoms, 48 k-points): from 87 s (3 steps) to 3.0 min (5 steps) on 16 vCPUs (AMD EPYC), summing to 30 min."]}}